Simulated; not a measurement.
{"formula": "KNa2NpCl6", "space_group": "R3", "property": "effective masses", "method": {"name": "r²SCAN+rVV10 without spin–orbit coupling or phonons, as the bare bands' conductivity masses, averaged over each edge's carriers at 300 K", "program": "The DFT code and BoltzTraP2 26.3.1"}, "notes": ["A carrier's mass is the harmonic mean over directions.", "The distance to the next band is the least at one k-point, among the states within 0.1 eV of the edge.", "A density-of-states mass is that of one band with both spins which would hold as many carriers.", "The moments are held in their order, which a real crystal may have lost at 300 K. Another order, even of nearly the same energy, can halve or double a heavy mass.", "Values are capped at 50 mₑ. A heavier mass is only rough, and the interpolation's noise can make it far too light.", "In reality an actinide's 5f bands are much changed by spin–orbit coupling and by correlation, which are left out, so the figures for any edge that is made of them are only a rough guide.", "The remaining notes are on the crystal's structure and ground state.", "A partly filled 5f shell has several states in r²SCAN, and a calculation can end in one that is up to 0.1 eV per atom above the lowest, with another gap and another ranking of the magnetic orders.", "The ground state's moments on neptunium are the spins alone, without the orbital moments that spin–orbit coupling brings. The real moments on neptunium, and their order, may be quite different, or they may vanish.", "r²SCAN puts the filled 5f levels of neptunium too high and the empty ones too low, so the real gap may be much wider than r²SCAN's, as it was by 1.5 to 2 eV in our tests of three dioxides.", "r²SCAN+rVV10 can choose the wrong magnetic order, or give one to a crystal that really has none."], "caution": "Some of these results are doubtful; see the notes after them.", "values": {"electron_mass_mₑ": "over 50", "electron_masses_by_direction_mₑ": {"in the ab plane": "over 50", "along c": "over 50"}, "electron_density_of_states_mass_mₑ": 25, "effective_density_of_conduction_states_at_300_K_per_cm3": 3.1e+21, "conduction_bottom_at": "Γ", "distance_to_the_next_conduction_band_of_its_spin_eV": 0.11, "distance_to_the_conduction_bottom_of_the_other_spin_eV": 0.77, "hole_mass_mₑ": "over 50", "hole_masses_by_direction_mₑ": {"in the ab plane": "over 50", "along c": "over 50"}, "hole_density_of_states_mass_mₑ": 21, "effective_density_of_valence_states_at_300_K_per_cm3": 2.4e+21, "valence_top_at": "Γ", "distance_to_the_next_valence_band_of_its_spin_eV": 0.11, "distance_to_the_valence_top_of_the_other_spin_eV": 2.82}, "structure": {"cell": {"a": 7.122, "c": 19.264}, "sites": [["K", "3a", 0, 0, 0], ["Na", "3a", 0, 0, 0.2041], ["Na", "3a", 0, 0, 0.714], ["Np", "3a", 0, 0, 0.5163], ["Cl", "9b", 0.0143, 0.3481, 0.7822], ["Cl", "9b", 0.0756, 0.7203, 0.2788]], "relaxed_in": "r²SCAN+rVV10", "starting_structure": "a calculated one from the Alexandria database"}, "ground_state": {"method": "r²SCAN+rVV10", "program": "dft", "energy_above_hull_meV_per_atom": 60, "magnetic_order": "ferromagnetic", "kind_of_order_is_decided_in_this_method": false}, "notes_on_the_results": {"notes": ["Electrons, whose edge lies at Γ: 1800 mₑ in the ab plane and 3200 along c, with a harmonic mean of 2100. Their density-of-states mass, that of one band with both spins which would hold as many carriers as all their valleys do, is 24.7 mₑ. At the edge's own wavevector, the next band of its spin lies 0.13 eV higher. Among the states within 0.1 eV of the edge, that vertical distance falls to about 0.11 eV. The other spin's edge lies about 0.77 eV higher.", "Holes, whose edge lies at Γ: 1500 mₑ in the ab plane and 460 along c, with a harmonic mean of 850. Their density-of-states mass, that of one band with both spins which would hold as many carriers as all their valleys do, is 20.8 mₑ. At the edge's own wavevector, the next band of its spin lies 0.13 eV lower. Among the states within 0.1 eV of the edge, that vertical distance falls to about 0.11 eV. The other spin's edge lies about 2.82 eV lower.", "The gap of these bands, 1.94 eV, is well under HSE06's, 3.85, so their edges may be other states than the real ones, or have other shapes.", "The remaining notes are on the crystal's structure and ground state.", "The magnetic order is undecided, since the lowest states are too close to rank with confidence. The spins lie 7.1 Å or more apart and hardly couple, so they would be paramagnetic at all but the lowest temperatures."], "on_the_method": {"known_error": "We have no test on magnets or on bands as narrow as its electrons' and holes', whose masses depend strongly on the functional, and whose real carriers often hop as small polarons."}}, "run_times": {"this_property": ["r²SCAN+rVV10 single point with band energies, 4 runs (10 atoms, 162 k-points, spin-polarised): from 62 s to 2.3 min (both of those: bands at 320 k-points) on 16 vCPUs, summing to 5.8 min.", "BoltzTraP2, band interpolation and Boltzmann transport (10 atoms, 7 bands, 40 irreducible k-points): 4 s on 4 vCPUs (Intel Xeon).", "Together these used 94 vCPU-minutes."]}}